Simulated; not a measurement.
{"formula": "ScSiTe3", "space_group": "P-31m", "property": "refractive index and optical absorption", "method": {"name": "r²SCAN+rVV10 by independent particles, moved to HSE06's gap, without excitons, local fields, phonons or spin–orbit coupling", "program": "dft", "known_error": "In our tests on 54 crystals with direct gaps over 1.2 eV, it missed the refractive index measured below the gap by 3% on average, while Abbe numbers were about a quarter too high, and absorption near the edge was often only half the measured."}, "notes": ["Local fields would lower the index and the absorption most for light polarised perpendicular to its layers. In our tests on four layered semiconductors, that index less the one within the layers was 0.2 to 0.6 too high, so a large birefringence may be half the real one, and a small one many times too small or of the wrong sign. If p, d or f levels of Te form a band edge, spin–orbit coupling mixes them, which can brighten a weak or forbidden transition, though not one that parity forbids, and can shrink the spread between polarisations.", "The onsets share the error of HSE06's gap. In our tests on 150 semiconductors to which it gave 1 to 4 eV, HSE06 missed the measured gap by 0.3 eV on average, and was up to about 1 eV too narrow in ionic ones.", "Coordinates of k are in the reciprocal axes of the conventional cell.", "The remaining notes are on the crystal's structure and ground state.", "Without spin–orbit coupling, a narrow gap in r²SCAN+rVV10 of a compound of Sb, Te, Hg or Tl can be too wide as well as too narrow.", "With spin–orbit coupling a gap in r²SCAN+rVV10 is usually too narrow, so it needn't be nearer the real one than the gap without."], "caution": "Some of these results are doubtful; see the notes after them.", "values": {"refractive_index_at_long_wavelengths": 3.03, "electronic_permittivity": 9.16, "refractive_index_at_589_nm": 3.73, "refractive_index_at_589_nm_by_polarisation": {"across c": 3.95, "along c": 3.23}, "birefringence_at_long_wavelengths": 0.383, "birefringence_at_589_nm": 0.726, "abbe_number": null, "onset_of_direct_absorption_at_1_per_μm_eV": 1.8, "onset_above_band_gap_eV": 0.56, "onset_of_direct_absorption_at_10_per_μm_eV": 2.35, "direct_absorption_at_589_nm_per_μm": 6.4, "efficiency_of_an_ideal_solar_cell_0.5_μm_thick_by_direct_absorption_percent": 17.3}, "structure": {"cell": {"a": 7.023, "c": 7.161}, "sites": [["Sc", "2c", "1/3", "2/3", 0], ["Si", "2e", 0, 0, 0.1596], ["Te", "6k", 0.3433, 0, 0.2591]], "relaxed_in": "r²SCAN+rVV10", "starting_structure": "a guess, made by putting other elements into another crystal's structure, and relaxing or resizing it with learned potentials"}, "ground_state": {"method": "r²SCAN+rVV10", "program": "dft", "energy_above_hull_meV_per_atom": 0, "magnetic_order": "none"}, "notes_on_the_results": {"notes": ["Every transition is moved up by 0.48 eV, which makes the least direct gap 1.67 eV, as in HSE06. The band gap in HSE06 is 1.24 eV, and without phonons nothing is absorbed between the two.", "The transition across r²SCAN+rVV10's least direct gap, at a point near k = (0.67, −0.33, 0.3), is forbidden or nearly so: its Kane energy 2|p|²/m is under 0.01 eV. The first transition at that point whose mean Kane energy is 1 eV or more lies 0.71 eV higher.", "Some polarisation reaches 1 per μm at 1.76 eV, and at 1.85 eV all of them do, a spread of 0.09 eV. By axis, it is first reached at 1.76 eV across c and 1.85 eV along c.", "Up to 9 eV, the mean ε₂, smoothed, has peaks of 11 at 2.6 eV and 13 at 5.0 eV.", "Light of 589 nm lies above the direct gap, so the index there is the real part of a complex one, which we haven't tested and which can change fast with the wavelength. The mean index rises by 0.5893 from 656 to 486 nm, for an Abbe number of 4.6, which doesn't count, since the crystal absorbs at or near those wavelengths.", "Sunlight (AM1.5G) offers 38.0 mA/cm² above the band gap of 1.24 eV, of which a film 500 nm thick on a mirror, with no reflection at its front, absorbs 20.2. With only the radiative loss of a perfect absorber with that gap, a film's efficiency would be 17.3%. That counts only direct absorption. With so indirect a gap a real film also absorbs with a phonon's help, as silicon does, and could be far more efficient.", "Spin–orbit coupling, which is left out, narrows the least direct gap by 0.15 eV, and may move the onsets by as much."]}, "run_times": {"this_property": ["HSE06 single point with band energies (10 atoms, 4×4×4 k-mesh, bands at 4 k-points): 58 s on 16 vCPUs (AMD EPYC).", "r²SCAN+rVV10 single point with independent-particle optics, 2 runs (10 atoms, 5×5×5 k-mesh): 17 s (1 k-point for the optics, 27 empty bands) and 7.1 min (64 empty bands) on 4 vCPUs (AMD EPYC).", "Together these used 45 vCPU-minutes."]}}